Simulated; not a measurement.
{"formula": "C14H16F2N2O3", "space_group": "P-1", "property": "spin–orbit splittings at the band edges", "method": {"name": "r²SCAN with spin–orbit coupling", "program": "dft", "known_error": "In our tests on 11 semiconductors with no atom heavier than tellurium, r²SCAN's split-off energies were typically 5% under the measured ones (in Carrier and Wei, arXiv:cond-mat/0403409), while its gaps are usually too narrow, and its spin splittings have had only one test against measurement (Sakano et al., arXiv:1205.3005)."}, "notes": ["The bands, and so the gap, were made self-consistent with spin–orbit coupling, with no atom moved.", "The crystal has an inversion, which with time reversal keeps every level twofold, so no band's spins are split.", "Coordinates of k are in the reciprocal axes of the conventional cell.", "The remaining notes are on the crystal's structure and ground state.", "In a crystal of molecules, the gap in r²SCAN+rVV10 was typically 35 to 45% narrower than by G₀W₀ in our tests."], "values": {"r²SCAN_gap_without_the_coupling_eV": 3.62, "r²SCAN_gap_with_the_coupling_eV": 3.62, "valence_top_at": "zone-boundary point k = (0.5, 0, 0)", "conduction_bottom_at": "near k = (0.33, 0.33, 0)", "valence_spin_splitting_meV": 0, "valence_spin_splitting_coefficient_α_eV_Å": 0, "conduction_spin_splitting_meV": 0, "conduction_spin_splitting_coefficient_α_eV_Å": 0}, "structure": {"cell": {"a": 8.396, "b": 8.479, "c": 9.628, "alpha": 104.17, "beta": 96.19, "gamma": 98.45}, "sites": [["C", "2i", 0.0034, 0.0567, 0.2094], ["C", "2i", 0.0736, 0.7939, 0.202], ["C", "2i", 0.0808, 0.2335, 0.9102], ["C", "2i", 0.1398, 0.0682, 0.8805], ["C", "2i", 0.1717, 0.5888, 0.4725], ["C", "2i", 0.213, 0.3717, 0.9053], ["C", "2i", 0.2664, 0.0588, 0.3398], ["C", "2i", 0.267, 0.1542, 0.48], ["C", "2i", 0.2826, 0.6459, 0.8964], ["C", "2i", 0.3272, 0.5135, 0.2703], ["C", "2i", 0.4024, 0.2558, 0.5667], ["C", "2i", 0.418, 0.0695, 0.2927], ["C", "2i", 0.4411, 0.8327, 0.626], ["C", "2i", 0.447, 0.734, 0.4859], ["H", "2i", 0.0484, 0.7472, 0.2948], ["H", "2i", 0.0465, 0.2645, 1.0189], ["H", "2i", 0.0773, 0.5052, 0.3904], ["H", "2i", 0.1233, 0.6979, 0.5233], ["H", "2i", 0.1706, 0.737, 0.1554], ["H", "2i", 0.182, 0.0334, 0.9781], ["H", "2i", 0.2023, 0.525, 0.5557], ["H", "2i", 0.2057, 0.4533, 0.215], ["H", "2i", 0.218, 0.7457, 0.888], ["H", "2i", 0.2415, 0.0701, 0.8183], ["H", "2i", 0.3431, 0.6104, 0.8019], ["H", "2i", 0.3296, 0.8316, 0.6725], ["H", "2i", 0.3908, 0.5749, 0.1997], ["H", "2i", 0.373, 0.6778, 0.9934], ["H", "2i", 0.3935, 0.417, 0.2911], ["H", "2i", 0.3902, 0.3245, 0.674], ["O", "2i", 0.0139, 0.2072, 0.2438], ["O", "2i", 0.1573, 0.51, 0.8992], ["O", "2i", 0.3553, 0.3601, 0.9079], ["N", "2i", 0.1215, 0.9741, 0.2476], ["N", "2i", 0.3111, 0.6313, 0.4033], ["F", "2i", 0.1248, 0.1479, 0.5331], ["F", "2i", 0.4248, -0.0188, 0.1571]], "relaxed_in": "r²SCAN+rVV10", "starting_structure": "a measured one from the Crystallography Open Database"}, "ground_state": {"method": "r²SCAN+rVV10", "program": "dft", "energy_above_hull_meV_per_atom": 259, "magnetic_order": "none"}, "notes_on_the_results": {"notes": ["Without the coupling, neither edge is a threefold level that lies clear of the other bands, so no split-off energy is given.", "The remaining notes are on the crystal's structure and ground state.", "Its volume ends 8% smaller and its cell's c ends 9% shorter than in the measured structure from which it began. The calculation leaves out thermal and zero-point expansion."]}, "run_times": {"this_property": ["r²SCAN single point, 2 runs (74 atoms): 19 s (18 k-points) and 20 s (72 k-points) on 16 vCPUs.", "r²SCAN single point with band energies, 2 runs (74 atoms, 18 k-points, bands at 98 k-points): 51 to 83 s each on 16 vCPUs (Intel Xeon).", "r²SCAN+SOC single point with band energies (74 atoms, 18 k-points, with a search for the band edges over many further k-points): 62 s on 16 vCPUs (Intel Xeon).", "Together these used 63 vCPU-minutes."]}}